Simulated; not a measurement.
{"material": "amorphous SiO₂/largely crystalline HfO₂ with an oxide layer of 50% Ca and 50% Mg, at 10.9×10¹⁴ cations/cm²", "family": "thinner and thicker dipole layers between amorphous silica and largely crystalline hafnia", "design": {"dopant": "Ca", "codopant": "Mg", "share": 50, "cations": 12}, "added_cations_1e14_per_cm2": {"Ca": 5.44, "Mg": 5.44}, "method": "Learned potentials made this structure. NEP89 quenched the two films, and PET-MAD relaxed them, and then, with every mass set to 25 u, melted the middle of the stack at 5000 K, held it at 3200 K for 4.5 ps, cooled it to 1400 K in 9 ps and then to 100 K, and relaxed it. r²SCAN at 500 eV (PAW, Γ point, dipole correction) then relaxed it for up to 12 steps, towards 0.12 eV/Å. Atoms tagged 0 stayed where the potentials put them, and those tagged 2 moved as one body. The undoped stacks' and crystalline oxides' values were calculated beforehand in the DFT code, with the same PAW files. A threshold shift is the vacuum step of a blank, which is the same stack with a layer of HfO₂, less this stack's. The blank's layer has as many cations as this one. What HSE06 adds to the blank is taken from a blank with eight. No cell was tested for whether bonds still join the silica to the hafnia.", "check_against_measurements": "At this dose the method failed its check. With La, Al and Y, mean shifts from the blank were 0.37 V off, where predicting no shift gives 0.29, though the three came out in the measured order. From the stack with no layer, which wasn't the check's zero, they were 0.20 V off. The measured values were interpolated or scaled from other doses, and the other elements and quantities are unchecked at this one. No measured shift was compared for Ca. Measured with Mg alone, in other stacks: −0.2 V (Ritzenthaler et al., ICICDT 2015) and −0.5 V (Sato et al., VLSI Symposium 2008), both at unknown doses.", "limits": "There is no silicon channel, gate metal or fixed charge, and the layer was put at the interface by hand. The potentials have no explicit long-range electrostatics. PET-MAD's energies favour large dipoles more than r²SCAN's do, so it probably exaggerates differences between layers. The slab's free faces can set its gap. The melt's height is fixed by an assumed volume for each oxide, which the added thickness mostly repeats.", "note": "This is one small glass. Its step scatters from glass to glass by 0.6 to 1.2 V, depending on the layer, so only the mean of many is a prediction. A state's shares are as the DFT code divides it among the atoms, and another division would give other shares.", "zero_of_the_shifts": "The blank only adds HfO₂ to HfO₂, which should shift nothing, yet its vacuum step lies 0.41 ± 0.05 V from that of the stack with no layer, for an unknown cause. So the zero of these shifts is unsure by about that much, and those from the blank were mostly more negative than the measured ones.", "threshold_shift_of_all_cells_V": {"mean": -1.0, "standard_error": 0.08, "cells": 127, "mean_from_the_stack_with_no_layer": -0.579}, "r2SCAN": {"vacuum_step_hafnia_less_silica_eV": -1.558, "slab_gap_eV": 3.675, "highest_filled_state_shares": {"O": 0.94, "Si": 0.04, "Hf": 0.0, "Ca": 0.01, "Mg": 0.0}, "lowest_empty_state_shares": {"O": 0.47, "Si": 0.0, "Hf": 0.51, "Ca": 0.0, "Mg": 0.01}, "threshold_shift_V": -0.099, "largest_force_left_eV_per_angstrom": 0.835, "dopants": {"Ca": {"effective_coordination_number": 4.62, "oxygen_bond_angstrom": 2.342, "share_of_its_oxygens_on_Si": 0.77, "share_of_its_oxygens_on_Hf": 0.35}, "Mg": {"effective_coordination_number": 4.22, "oxygen_bond_angstrom": 2.035, "share_of_its_oxygens_on_Si": 0.52, "share_of_its_oxygens_on_Hf": 0.61}}, "Si_O_Si_bridges": 38, "oxygens_on_one_Si": 21, "O_O_bonds": 0}, "structure_from_the_learned_potentials": {"cell_angstrom": [10.5, 10.5, 29.0], "elements": "O O O O O O O O Si O Si O O O Si O Si O O Si O Si O O Si Si Si O O O Si O O O Si O Si O O O Si O O O O O O O O Si Si Si Si O Si O O O O Si O O Si O Si O Si O O O Si Si Hf O O Hf Hf O O O O Hf O O O O O Hf O Hf O O O O Hf O O Hf O Hf O Hf O O O O O O Hf O O O O Hf Hf Hf O Hf O O Hf O O O Hf O Hf O O O Hf Hf O O Hf O Hf O O O Hf O Hf O Ca O O O Mg Ca O Mg Ca Ca O O Mg Mg Mg Ca Ca O Mg O O O O O", "tags": "001010101101101100101000000111100101010101101000101000101111001110101011212122221212212111121121211212122211222212112122112122122122112111121211111111111111111111111111", "positions_angstrom": [[5.346, 7.885, 5.416], [6.791, 5.822, 5.817], [1.775, 0.658, 10.278], [0.037, 2.566, 6.632], [7.565, 4.891, 10.071], [3.437, 4.273, 8.051], [9.278, 8.057, 15.716], [1.665, 0.792, 5.664], [1.791, 6.995, 16.739], [7.686, 0.876, 10.564], [1.586, 2.216, 6.426], [6.304, 8.627, 9.9], [9.152, 9.564, 9.39], [2.336, 8.826, 7.163], [8.539, 0.558, 9.195], [1.578, 3.166, 9.81], [7.77, 0.373, 6.265], [4.191, 5.452, 5.793], [6.24, 4.835, 12.963], [1.474, 7.513, 7.639], [5.269, 7.723, 12.22], [8.383, 5.905, 6.086], [7.542, 0.557, 7.861], [5.347, 9.317, 7.613], [9.937, 8.491, 5.876], [5.214, 8.133, 8.728], [2.143, 9.734, 5.802], [0.063, 1.994, 11.758], [2.717, 6.219, 17.755], [1.118, 6.14, 11.454], [5.17, 8.901, 11.139], [5.153, 6.782, 7.812], [8.458, 3.424, 7.952], [3.145, 1.58, 12.382], [2.932, 2.97, 8.866], [2.518, 8.252, 13.172], [5.375, 6.476, 6.215], [4.957, 2.567, 13.946], [8.534, 5.994, 7.712], [9.461, 7.207, 10.447], [9.028, 3.075, 6.454], [8.117, 8.964, 11.757], [10.107, 4.956, 9.403], [8.937, 9.77, 5.966], [9.99, 2.735, 14.578], [9.098, 7.178, 5.34], [3.725, 9.862, 5.361], [1.899, 6.135, 6.859], [9.892, 1.507, 9.236], [8.52, 4.809, 8.822], [2.447, 9.145, 14.501], [2.922, 4.879, 6.62], [5.168, 9.394, 5.984], [10.449, 7.977, 7.331], [5.968, 3.82, 14.191], [0.84, 8.941, 5.097], [5.985, 10.23, 12.252], [4.055, 8.019, 9.842], [0.157, 9.33, 11.646], [0.629, 1.875, 10.26], [6.382, 10.398, 5.551], [2.355, 1.893, 7.813], [9.421, 8.788, 10.788], [3.956, 2.144, 9.846], [8.326, 6.943, 14.91], [8.192, 1.866, 5.757], [3.252, 1.053, 10.874], [2.261, 3.598, 5.829], [1.349, 7.138, 9.205], [8.988, 4.465, 5.602], [0.263, 6.224, 10.133], [7.562, 10.494, 11.966], [4.011, 2.458, 23.477], [7.4, 3.102, 14.622], [2.722, 4.211, 23.847], [7.383, 9.075, 16.677], [1.346, 4.21, 22.378], [0.223, 9.461, 22.081], [8.003, 5.954, 21.887], [7.998, 9.455, 21.886], [8.616, 8.548, 18.155], [4.008, 9.458, 23.478], [6.627, 7.943, 20.231], [5.476, 5.959, 22.08], [5.162, 7.708, 23.899], [2.371, 2.413, 15.503], [2.75, 9.459, 21.895], [5.762, 6.133, 19.486], [10.159, 2.858, 17.105], [0.943, 3.68, 15.569], [1.63, 4.246, 20.332], [7.968, 7.707, 23.839], [8.728, 0.947, 19.076], [1.431, 7.814, 20.264], [1.345, 7.711, 22.379], [8.369, 5.771, 16.084], [2.717, 0.709, 23.849], [5.058, 9.313, 19.702], [6.454, 0.442, 20.266], [4.013, 5.958, 23.475], [8.448, 0.738, 13.073], [6.597, 4.21, 22.372], [1.829, 4.568, 14.031], [10.408, 7.711, 23.902], [5.164, 4.209, 23.9], [2.72, 7.711, 23.851], [3.374, 10.031, 18.792], [2.178, 2.423, 18.464], [9.256, 9.458, 23.47], [2.753, 5.962, 21.894], [0.226, 2.461, 22.081], [5.472, 9.461, 22.082], [5.054, 2.254, 19.009], [9.258, 2.46, 23.471], [7.156, 2.334, 19.388], [8.556, 2.212, 16.003], [5.159, 0.71, 23.902], [3.414, 2.972, 19.861], [7.966, 0.711, 23.835], [10.406, 0.71, 23.899], [1.543, 9.546, 19.185], [1.072, 0.656, 20.271], [7.969, 4.212, 23.848], [0.098, 5.946, 19.055], [6.589, 0.71, 22.37], [8.0, 2.468, 21.887], [0.089, 1.905, 18.875], [0.229, 5.962, 22.086], [10.411, 4.208, 23.901], [5.776, 6.359, 17.649], [1.343, 0.71, 22.377], [9.258, 5.958, 23.473], [0.625, 0.191, 17.771], [0.846, 8.128, 17.504], [6.592, 7.71, 22.369], [4.159, 7.484, 19.818], [2.39, 6.064, 19.719], [3.689, 10.139, 14.822], [0.657, 5.926, 16.179], [2.751, 2.456, 21.895], [9.531, 6.772, 17.545], [5.474, 2.461, 22.082], [9.11, 5.155, 20.156], [5.957, 9.56, 17.916], [8.734, 3.02, 12.629], [8.414, 0.19, 16.105], [6.82, 4.279, 20.246], [8.861, 6.484, 13.495], [10.389, 9.669, 16.272], [4.906, 6.738, 14.221], [6.885, 7.766, 15.104], [3.037, 3.033, 13.708], [2.172, 8.424, 10.996], [7.235, 6.44, 11.632], [9.273, 3.318, 19.663], [2.578, 7.812, 15.584], [6.719, 4.89, 16.823], [4.627, 0.688, 13.418], [8.052, 9.68, 19.818], [0.825, 6.526, 13.542], [3.442, 1.158, 16.975], [3.972, 10.095, 11.006], [10.486, 0.341, 12.973], [7.324, 2.989, 17.45], [0.976, 9.89, 14.625], [5.414, 4.757, 15.387], [8.07, 5.93, 18.73], [4.104, 4.834, 19.7]]}, "structure_after_r2SCAN": {"cell_angstrom": [10.5, 10.5, 29.0], "elements": "O O O O O O O O Si O Si O O O Si O Si O O Si O Si O O Si Si Si O O O Si O O O Si O Si O O O Si O O O O O O O O Si Si Si Si O Si O O O O Si O O Si O Si O Si O O O Si Si Hf O O Hf Hf O O O O Hf O O O O O Hf O Hf O O O O Hf O O Hf O Hf O Hf O O O O O O Hf O O O O Hf Hf Hf O Hf O O Hf O O O Hf O Hf O O O Hf Hf O O Hf O Hf O O O Hf O Hf O Ca O O O Mg Ca O Mg Ca Ca O O Mg Mg Mg Ca Ca O Mg O O O O O", "tags": "001010101101101100101000000111100101010101101000101000101111001110101011212122221212212111121121211212122211222212112122112122122122112111121211111111111111111111111111", "positions_angstrom": [[5.346, 7.885, 5.416], [6.791, 5.822, 5.817], [1.717, 0.66, 10.238], [0.037, 2.566, 6.632], [7.535, 4.932, 10.023], [3.437, 4.273, 8.051], [9.211, 8.266, 15.68], [1.665, 0.792, 5.664], [1.73, 7.194, 16.725], [7.678, 0.893, 10.534], [1.586, 2.216, 6.426], [6.287, 8.627, 9.915], [9.175, 9.586, 9.392], [2.336, 8.826, 7.163], [8.542, 0.571, 9.18], [1.574, 3.182, 9.799], [7.77, 0.373, 6.265], [4.191, 5.452, 5.793], [6.742, 4.362, 12.571], [1.474, 7.513, 7.639], [5.206, 7.764, 12.235], [8.383, 5.905, 6.086], [7.542, 0.557, 7.861], [5.347, 9.317, 7.613], [9.937, 8.491, 5.876], [5.214, 8.133, 8.728], [2.143, 9.734, 5.802], [0.016, 2.03, 11.719], [2.648, 6.332, 17.678], [1.078, 6.168, 11.454], [5.151, 8.942, 11.144], [5.153, 6.782, 7.812], [8.458, 3.424, 7.952], [3.021, 1.624, 12.337], [2.932, 2.97, 8.866], [2.46, 8.27, 13.24], [5.375, 6.476, 6.215], [4.837, 2.761, 13.792], [8.534, 5.994, 7.712], [9.433, 7.214, 10.429], [9.028, 3.075, 6.454], [8.11, 9.013, 11.741], [10.101, 4.949, 9.409], [8.937, 9.77, 5.966], [9.836, 3.176, 14.555], [9.098, 7.178, 5.34], [3.725, 9.862, 5.361], [1.899, 6.135, 6.859], [9.879, 1.532, 9.199], [8.52, 4.809, 8.822], [2.388, 9.282, 14.477], [2.922, 4.879, 6.62], [5.168, 9.394, 5.984], [10.449, 7.977, 7.331], [5.991, 3.896, 13.925], [0.84, 8.941, 5.097], [5.964, 10.272, 12.213], [4.035, 8.059, 9.82], [0.161, 9.287, 11.663], [0.602, 1.904, 10.23], [6.382, 10.398, 5.551], [2.355, 1.893, 7.813], [9.412, 8.793, 10.784], [3.938, 2.121, 9.842], [8.21, 7.167, 14.898], [8.192, 1.866, 5.757], [3.181, 1.052, 10.851], [2.261, 3.598, 5.829], [1.338, 7.138, 9.204], [8.988, 4.465, 5.602], [0.24, 6.236, 10.12], [7.546, 10.536, 11.942], [4.04, 2.631, 23.43], [7.179, 3.148, 14.825], [2.751, 4.384, 23.8], [7.417, 9.361, 16.613], [1.374, 4.383, 22.33], [0.252, 9.634, 22.033], [8.032, 6.127, 21.839], [8.026, 9.628, 21.839], [8.624, 8.796, 18.1], [4.037, 9.631, 23.43], [6.636, 8.113, 20.176], [5.505, 6.132, 22.032], [5.191, 7.882, 23.851], [2.221, 2.572, 15.373], [2.778, 9.632, 21.847], [5.812, 6.243, 19.379], [10.233, 3.052, 17.088], [0.895, 3.951, 15.511], [1.634, 4.412, 20.275], [7.996, 7.88, 23.791], [8.812, 1.132, 19.025], [1.465, 7.967, 20.219], [1.374, 7.884, 22.332], [8.257, 5.999, 16.072], [2.746, 0.882, 23.801], [5.093, 9.456, 19.635], [6.51, 0.595, 20.214], [4.042, 6.131, 23.428], [8.418, 0.794, 13.051], [6.626, 4.383, 22.325], [1.798, 4.788, 13.971], [10.437, 7.884, 23.855], [5.193, 4.382, 23.852], [2.748, 7.884, 23.803], [3.371, 10.176, 18.78], [2.239, 2.592, 18.417], [9.285, 9.631, 23.422], [2.782, 6.135, 21.846], [0.255, 2.634, 22.034], [5.501, 9.634, 22.035], [5.146, 2.461, 19.075], [9.287, 2.633, 23.423], [7.212, 2.528, 19.377], [8.573, 2.45, 16.037], [5.188, 0.883, 23.854], [3.469, 3.125, 19.817], [7.995, 0.884, 23.788], [10.435, 0.883, 23.852], [1.549, 9.713, 19.159], [1.091, 0.827, 20.227], [7.998, 4.385, 23.8], [0.069, 6.126, 18.976], [6.618, 0.884, 22.322], [8.029, 2.641, 21.839], [0.146, 2.142, 18.867], [0.258, 6.135, 22.039], [10.44, 4.381, 23.854], [5.657, 6.216, 17.539], [1.372, 0.883, 22.33], [9.287, 6.131, 23.425], [0.772, 0.408, 17.678], [0.792, 8.319, 17.497], [6.621, 7.883, 22.322], [4.2, 7.616, 19.688], [2.432, 6.222, 19.658], [3.668, 10.248, 14.704], [0.598, 6.179, 16.08], [2.78, 2.63, 21.848], [9.457, 6.981, 17.515], [5.502, 2.634, 22.034], [9.126, 5.367, 20.116], [5.954, 9.696, 17.842], [8.621, 3.104, 12.561], [8.502, 0.441, 16.085], [6.874, 4.46, 20.218], [8.72, 6.688, 13.484], [10.363, 9.878, 16.266], [4.683, 7.242, 14.372], [6.806, 8.049, 15.106], [2.909, 3.176, 13.581], [2.189, 8.343, 11.027], [7.182, 6.411, 11.601], [9.318, 3.53, 19.619], [2.596, 8.089, 15.681], [6.584, 4.924, 16.49], [4.58, 0.842, 13.32], [8.087, 9.871, 19.781], [0.654, 6.665, 13.495], [3.031, 1.168, 16.83], [3.915, 10.106, 11.057], [10.449, 0.378, 12.888], [7.37, 3.224, 17.482], [0.942, 10.044, 14.592], [5.486, 5.165, 14.82], [8.039, 6.232, 18.776], [4.129, 4.988, 19.682]]}, "run_times": ["melt and quench of 2 cells with the learned potential PET-MAD, 64 runs (168 atoms): 3,122 to 6,261 s each on 4 vCPUs (AMD EPYC, Intel Xeon).", "r²SCAN relaxation, 127 runs (168 atoms): 114 to 1,164 s each on 16 vCPUs (AMD EPYC, Intel Xeon).", "HSE06 single point, 4 runs (168 atoms): 612 to 856 s each on 16 vCPUs (AMD EPYC, Intel Xeon)."]}